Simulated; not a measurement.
{"formula": "In2CrF6", "space_group": "C2/m", "property": "orbital make-up of the electronic states", "method": {"name": "r²SCAN+U+rVV10 (U = 1 eV on Cr), with Löwdin's projections of the states", "program": "our DFT code", "known_error": "In our tests on eleven compounds of Cr to Ni, VASP's U, which acts on other orbitals than our DFT code's, gave the d states 1 to 9 points more of the valence edge, in one made the lowest empty state another band's, and moved the d states' centre up by up to 0.4 eV and the anion's p down by up to 0.6 in the five where those were compared, while another choice of orbitals often changes a share by 10 to 60% of itself."}, "notes": ["Our DFT code projects the states on free atoms' orbitals, made orthogonal by Löwdin's method, and our own script averages over energy, so counts and shares are approximate.", "A shell's centre is the mean energy of the middle 80% of its filled states, over all its element's atoms, and its marks are the means around their 10% and 90% points. Its count includes its share of the bonds, so a formally empty shell has one too.", "What a shell has below the lowest energy that is counted, as in the 2s bands of N, O and F, is left out, so its count can be short.", "Energies are from the Fermi level, and states are counted down to −12 eV, or −17 for In 5s. A shell may have gaps between its marks, so its centre is a mean and needn't be a level. Weight in a distant band can pull a mark far out, and the centre too.", "The U lowers the filled states of the shell that it acts on and raises the empty ones, so these figures depend on its size.", "Densities of states are of both spins, and are converged to about 5%, except beside narrow peaks and in dips. Those at the Fermi level are averaged over about 0.1 eV, so beside a steep edge they take in its tail.", "The rest of the states lies in shells that aren't named, such as most elements' outer s, or in no orbital, as between the atoms. Most metals' empty p shells aren't projected on, so their neighbours' counts and shares take in part of that weight.", "These states are calculated without spin–orbit coupling, which would split In 5p.", "The remaining notes are on the crystal's structure and ground state.", "r²SCAN+U+rVV10 can choose the wrong magnetic order, or give one to a crystal that really has none."], "caution": "The crystal's structure or ground state is in some doubt; see the notes after the results.", "structure": {"cell": {"a": 9.13, "b": 5.15, "c": 5.487, "beta": 90.73}, "sites": [["In", "4i", 0.3069, 0, 0.6107], ["Cr", "2a", 0, 0, 0], ["F", "4i", 0.208, 0, 0.9647], ["F", "8j", 0.0166, 0.255, 0.2501]], "relaxed_in": "r²SCAN+U+rVV10 (U = 1 eV on Cr)", "starting_structure": "a calculated one from the Alexandria database"}, "values": {"filled_shells": {"In 5s": {"electrons_per_atom": 1.1, "centre_eV": -4.04, "lower_mark_eV": -7.9, "upper_mark_eV": -0.8}, "In 5p": {"electrons_per_atom": 0.9, "centre_eV": -4.08, "lower_mark_eV": -7.1, "upper_mark_eV": -0.9}, "Cr 3d": {"electrons_per_atom": 3.9, "centre_eV": -3.68, "lower_mark_eV": -6.9, "upper_mark_eV": -1.7}, "F 2p": {"electrons_per_atom": 5.6, "centre_eV": -5.41, "lower_mark_eV": -7.1, "upper_mark_eV": -3.9}}, "states_at_the_fermi_level_per_eV_per_atom": 0.046, "mean_states_per_eV_per_atom_in_ranges_from_the_fermi_level": {"−1.5 to 0 eV": 0.088, "−0.3 to 0 eV": 0.048, "0 to 0.3 eV": 0.052, "0 to 1.5 eV": 0.059}, "shares_at_the_fermi_level_percent": {"In 5s": 44, "In 5p": 33, "F 2p": 15, "Cr 3d": 4, "the rest": 5}, "states_at_the_fermi_level_per_eV_per_atom_of_its_element": {"In 5s": 0.09, "In 5p": 0.069, "Cr 3d": 0.015, "F 2p": 0.01}}, "ground_state": {"method": "r²SCAN+U+rVV10", "program": "our DFT code", "energy_above_hull_meV_per_atom": 49, "magnetic_order": "antiferromagnetic"}, "notes_on_the_results": {"notes": ["Within 1.5 eV of the Fermi level the density of states, per eV and atom and averaged over about 0.1 eV, is highest (0.18) at the lower end of that range. Within 1.5 eV of the Fermi level it is lowest (0.038) at −0.05 eV.", "The remaining notes are on the crystal's structure and ground state.", "The electrons with a U may settle in several states, and this is the lowest that a search found in this cell.", "The crystal comes out as a metal with its U, which suits insulators: a U favours moments, and an order of charges or orbitals that would open a gap can be missed."]}, "run_times": {"this_property": ["Our DFT code, r²SCAN+U+rVV10 single point with density of states (18 atoms, 144 k-points, 1,248-point k-mesh for the density of states, spin-polarised): 3.7 min on 16 vCPUs (AMD EPYC)."]}}